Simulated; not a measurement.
{"material": "amorphous SiO₂/largely crystalline HfO₂ with an oxide layer of 75% Y and 25% Mg", "family": "dipole layers between amorphous silica and largely crystalline hafnia", "design": {"dopant": "Mg", "codopant": "Y", "share": 75}, "added_cations_1e14_per_cm2": {"Mg": 1.81, "Y": 5.44}, "method": "Learned potentials made this structure. NEP89 quenched the two films, and PET-MAD relaxed them, and then, with every mass set to 25 u, melted the middle of the stack at 5000 K, held it at 3200 K for 4.5 ps, cooled it to 1400 K in 9 ps and then to 100 K, and relaxed it. r²SCAN at 500 eV (PAW, Γ point, dipole correction) then relaxed it for up to 12 steps, towards 0.12 eV/Å. Atoms tagged 0 stayed where the potentials put them, and those tagged 2 moved as one body. The undoped stacks' and crystalline oxides' values were calculated beforehand in the DFT code, with the same PAW files. A threshold shift is the vacuum step of a blank, which is the same stack with a layer of HfO₂, less this stack's.", "check_against_measurements": "This method missed its check: for six elements, differences between mean shifts were 0.32 V off, where 0.25 was allowed and predicting no change gives 0.44. That supports a large change's direction, and not its size. The other quantities are unchecked. Measured with Y alone, in other stacks: −0.14 V for 0.1 nm of its oxide, and −0.22 V for 0.7 nm (Zheng et al., IEEE Transactions on Electron Devices, 2022).", "limits": "There is no silicon channel, gate metal or fixed charge, and the layer was put at the interface by hand. The potentials have no explicit long-range electrostatics. PET-MAD's energies favour large dipoles more than r²SCAN's do, so it probably exaggerates differences between layers. The slab's free faces can set its gap. The melt's height is fixed by an assumed volume for each oxide, which the added thickness mostly repeats.", "note": "This is one small glass. Its step scatters from glass to glass by 0.6 to 1.2 V, depending on the layer, so only the mean of many is a prediction. A state's shares are as the DFT code divides it among the atoms, and another division would give other shares.", "zero_of_the_shifts": "The blank only adds HfO₂ to HfO₂, which should shift nothing, yet its vacuum step lies 0.26 ± 0.05 V from that of the stack with no layer, for an unknown cause. So the zero of these shifts is unsure by about that much, and those from the blank were mostly more negative than the measured ones.", "threshold_shift_of_all_cells_V": {"mean": -0.417, "standard_error": 0.074, "cells": 127, "mean_from_the_stack_with_no_layer": -0.151}, "r2SCAN": {"vacuum_step_hafnia_less_silica_eV": -1.314, "slab_gap_eV": 4.47, "highest_filled_state_shares": {"O": 0.94, "Si": 0.0, "Hf": 0.04, "Y": 0.01, "Mg": 0.0}, "lowest_empty_state_shares": {"O": 0.4, "Si": 0.0, "Hf": 0.6, "Y": 0.0, "Mg": 0.0}, "threshold_shift_V": -0.27, "largest_force_left_eV_per_angstrom": 0.106, "dopants": {"Mg": {"effective_coordination_number": 4.87, "oxygen_bond_angstrom": 2.055, "share_of_its_oxygens_on_Si": 0.2, "share_of_its_oxygens_on_Hf": 0.8}, "Y": {"effective_coordination_number": 5.5, "oxygen_bond_angstrom": 2.252, "share_of_its_oxygens_on_Si": 0.45, "share_of_its_oxygens_on_Hf": 0.62}}, "Si_O_Si_bridges": 43, "oxygens_on_one_Si": 10, "O_O_bonds": 0}, "structure_from_the_learned_potentials": {"cell_angstrom": [10.5, 10.5, 29.0], "elements": "O O Si O O O O Si O O O Si O O O Si O Si Si O O O O O O O Si O Si Si O O O Si O O Si O Si O Si O O O O Si O O Si O Si O O O O Si O O Si O O Si Si O O Si Si O Si Si O O O Hf O Hf O Hf Hf Hf Hf Hf O O O O O Hf O O O O O O O Hf O Hf O Hf O Hf O O Hf O Hf O Hf O O O Hf O O O O Hf O O O O O Hf O Hf Hf O O O Hf O Hf O O O O Hf O Hf O O O O O Y O Mg O O O Y Mg Y Y Y Y O O O O O O", "tags": "0111011001111001111101001101100101010000011001100000110001111011000011011112221212222212111212112221222111221211112221221212112112111111222221211111111111111111111", "positions_angstrom": [[8.967, 6.445, 8.449], [10.047, 0.292, 13.515], [1.596, 3.289, 12.233], [4.921, 6.998, 9.786], [9.405, 0.626, 8.335], [9.736, 8.401, 12.13], [9.247, 4.852, 10.613], [9.169, 3.607, 6.58], [5.308, 5.463, 5.621], [6.881, 1.364, 14.013], [7.301, 8.938, 13.013], [8.267, 8.791, 11.696], [3.65, 8.139, 11.897], [7.286, 8.563, 8.213], [1.901, 3.538, 7.862], [0.553, 0.475, 12.279], [7.204, 9.59, 15.646], [2.071, 4.357, 9.258], [9.529, 10.309, 9.736], [2.676, 9.566, 9.938], [4.008, 9.13, 7.702], [3.664, 4.714, 9.435], [6.119, 5.39, 8.054], [0.86, 5.498, 9.122], [3.922, 0.34, 11.809], [8.794, 7.749, 14.838], [3.455, 10.267, 8.697], [5.443, 3.424, 13.144], [2.964, 9.549, 11.531], [6.698, 5.622, 6.502], [3.082, 10.198, 5.54], [8.261, 10.182, 10.777], [2.336, 0.606, 7.873], [7.31, 8.38, 14.552], [7.866, 4.524, 6.155], [1.541, 1.718, 12.528], [9.377, 0.523, 6.708], [7.292, 7.122, 6.146], [1.704, 3.716, 6.259], [3.676, 7.601, 5.406], [1.979, 0.696, 6.278], [1.631, 9.691, 12.452], [7.798, 7.627, 10.609], [3.804, 6.419, 7.586], [4.608, 0.813, 9.22], [4.106, 3.528, 14.165], [6.178, 1.526, 11.357], [8.884, 2.026, 6.256], [8.414, 7.812, 9.123], [9.402, 3.874, 8.165], [4.685, 5.792, 8.777], [0.396, 0.261, 6.131], [1.814, 3.551, 10.649], [2.765, 3.86, 13.24], [2.661, 4.949, 5.696], [9.754, 5.168, 9.07], [0.123, 4.007, 5.898], [7.894, 3.308, 12.341], [6.654, 2.271, 12.735], [5.815, 6.75, 12.148], [9.746, 8.773, 9.221], [7.172, 8.71, 6.579], [9.168, 4.386, 12.174], [4.029, 2.269, 15.134], [8.358, 9.813, 6.21], [4.127, 9.036, 6.085], [3.829, 6.07, 6.003], [2.122, 2.226, 5.702], [5.103, 7.779, 11.179], [5.19, 0.397, 10.76], [5.762, 9.239, 5.913], [0.138, 0.512, 10.706], [7.293, 4.479, 19.89], [7.244, 3.233, 17.983], [5.413, 7.262, 17.639], [3.864, 9.475, 22.059], [0.363, 5.594, 23.539], [2.112, 1.639, 23.162], [3.869, 8.722, 17.956], [7.36, 4.231, 22.069], [5.602, 5.978, 19.459], [2.113, 6.891, 23.167], [9.103, 5.641, 21.588], [7.365, 8.039, 23.594], [9.1, 0.391, 21.576], [0.362, 8.037, 23.59], [3.888, 9.791, 19.815], [0.362, 4.228, 22.064], [7.493, 5.041, 15.766], [2.354, 1.968, 17.857], [7.35, 9.765, 19.929], [5.615, 8.361, 21.778], [3.886, 4.54, 19.963], [2.111, 5.64, 21.584], [0.708, 6.571, 14.732], [0.355, 8.545, 17.926], [7.36, 2.786, 23.592], [7.362, 9.477, 22.059], [9.109, 3.115, 21.776], [9.158, 5.693, 19.382], [9.111, 8.361, 21.775], [0.361, 9.476, 22.061], [7.357, 0.344, 23.534], [0.355, 7.054, 19.431], [9.347, 5.842, 15.576], [0.201, 1.763, 19.291], [9.108, 1.64, 23.162], [5.61, 3.114, 21.778], [2.045, 0.699, 19.535], [5.614, 5.643, 21.586], [5.396, 2.015, 17.853], [3.724, 9.894, 16.251], [0.522, 3.188, 17.711], [0.306, 9.746, 19.937], [3.864, 0.341, 23.532], [2.114, 3.112, 21.773], [0.362, 2.784, 23.585], [9.1, 0.509, 19.53], [5.609, 0.392, 21.574], [3.863, 8.036, 23.59], [0.268, 1.734, 16.387], [2.112, 8.361, 21.775], [7.439, 6.922, 19.408], [5.614, 6.89, 23.172], [5.657, 9.906, 17.93], [3.874, 3.209, 18.443], [5.61, 1.637, 23.162], [5.527, 4.582, 17.882], [0.45, 4.537, 19.866], [0.354, 0.344, 23.532], [5.628, 0.645, 19.5], [7.466, 1.784, 19.411], [2.094, 5.969, 19.441], [6.21, 7.242, 14.853], [2.314, 4.547, 17.867], [3.855, 1.817, 19.897], [7.359, 5.594, 23.55], [9.111, 6.892, 23.171], [3.859, 2.784, 23.592], [3.862, 4.228, 22.066], [2.109, 0.389, 21.579], [9.108, 4.073, 18.073], [3.862, 5.594, 23.541], [3.807, 7.068, 19.576], [1.982, 9.8, 18.109], [6.564, 5.446, 13.532], [0.322, 4.537, 16.162], [1.922, 0.398, 16.373], [0.128, 3.85, 12.625], [8.773, 5.476, 13.309], [9.337, 6.915, 17.396], [2.195, 5.679, 15.88], [5.756, 5.865, 16.29], [5.554, 0.75, 15.888], [0.277, 8.48, 13.961], [9.114, 0.608, 15.568], [7.358, 8.511, 17.919], [2.178, 7.269, 17.477], [0.461, 9.421, 15.984], [5.644, 9.311, 10.756], [9.172, 9.838, 17.868], [4.346, 4.952, 15.005], [7.694, 1.882, 16.619]]}, "structure_after_r2SCAN": {"cell_angstrom": [10.5, 10.5, 29.0], "elements": "O O Si O O O O Si O O O Si O O O Si O Si Si O O O O O O O Si O Si Si O O O Si O O Si O Si O Si O O O O Si O O Si O Si O O O O Si O O Si O O Si Si O O Si Si O Si Si O O O Hf O Hf O Hf Hf Hf Hf Hf O O O O O Hf O O O O O O O Hf O Hf O Hf O Hf O O Hf O Hf O Hf O O O Hf O O O O Hf O O O O O Hf O Hf Hf O O O Hf O Hf O O O O Hf O Hf O O O O O Y O Mg O O O Y Mg Y Y Y Y O O O O O O", "tags": "0111011001111001111101001101100101010000011001100000110001111011000011011112221212222212111212112221222111221211112221221212112112111111222221211111111111111111111", "positions_angstrom": [[8.967, 6.445, 8.449], [10.063, 0.343, 13.368], [1.576, 3.302, 12.198], [4.903, 7.025, 9.754], [9.405, 0.626, 8.335], [9.781, 8.436, 12.015], [9.248, 4.871, 10.602], [9.169, 3.607, 6.58], [5.308, 5.463, 5.621], [6.789, 1.383, 13.816], [7.322, 8.988, 12.911], [8.304, 8.83, 11.629], [3.729, 8.158, 11.92], [7.286, 8.563, 8.213], [1.901, 3.538, 7.862], [0.625, 0.506, 12.193], [7.27, 9.634, 15.495], [2.07, 4.369, 9.245], [9.573, 10.303, 9.707], [2.718, 9.563, 9.954], [4.008, 9.13, 7.702], [3.66, 4.722, 9.438], [6.119, 5.39, 8.054], [0.86, 5.498, 9.122], [4.011, 0.349, 11.804], [8.859, 7.791, 14.711], [3.455, 10.267, 8.697], [5.373, 3.445, 12.934], [3.046, 9.563, 11.537], [6.698, 5.622, 6.502], [3.082, 10.198, 5.54], [8.296, 10.219, 10.726], [2.336, 0.606, 7.873], [7.378, 8.412, 14.429], [7.866, 4.524, 6.155], [1.631, 1.732, 12.47], [9.377, 0.523, 6.708], [7.292, 7.122, 6.146], [1.704, 3.716, 6.259], [3.676, 7.601, 5.406], [1.979, 0.696, 6.278], [1.7, 9.73, 12.421], [7.8, 7.641, 10.596], [3.804, 6.419, 7.586], [4.608, 0.813, 9.22], [4.099, 3.58, 14.014], [6.23, 1.574, 11.174], [8.884, 2.026, 6.256], [8.414, 7.812, 9.123], [9.402, 3.874, 8.165], [4.685, 5.792, 8.777], [0.396, 0.261, 6.131], [1.789, 3.567, 10.626], [2.705, 3.964, 13.194], [2.661, 4.949, 5.696], [9.754, 5.168, 9.07], [0.123, 4.007, 5.898], [7.827, 3.394, 12.271], [6.601, 2.314, 12.568], [5.865, 6.72, 12.06], [9.756, 8.764, 9.195], [7.172, 8.71, 6.579], [9.163, 4.385, 12.14], [4.011, 2.34, 14.993], [8.358, 9.813, 6.21], [4.127, 9.036, 6.085], [3.829, 6.07, 6.003], [2.122, 2.226, 5.702], [5.15, 7.79, 11.14], [5.237, 0.397, 10.704], [5.762, 9.239, 5.913], [0.219, 0.511, 10.625], [7.4, 4.64, 19.563], [7.366, 3.464, 17.549], [5.544, 7.426, 17.419], [3.983, 9.655, 21.761], [0.482, 5.774, 23.241], [2.23, 1.818, 22.864], [3.99, 8.864, 17.723], [7.479, 4.411, 21.771], [5.718, 6.135, 19.195], [2.232, 7.07, 22.869], [9.221, 5.821, 21.29], [7.483, 8.218, 23.296], [9.219, 0.57, 21.278], [0.481, 8.216, 23.292], [3.996, 9.966, 19.544], [0.481, 4.408, 21.766], [7.542, 5.004, 15.744], [2.488, 2.095, 17.592], [7.477, 9.954, 19.648], [5.734, 8.54, 21.48], [3.98, 4.708, 19.676], [2.23, 5.82, 21.286], [0.736, 6.604, 14.515], [0.485, 8.699, 17.722], [7.479, 2.966, 23.294], [7.481, 9.657, 21.761], [9.228, 3.294, 21.478], [9.266, 5.84, 19.1], [9.23, 8.54, 21.477], [0.48, 9.656, 21.763], [7.476, 0.524, 23.236], [0.478, 7.207, 19.197], [9.416, 5.867, 15.439], [0.339, 1.917, 19.043], [9.227, 1.82, 22.864], [5.729, 3.294, 21.48], [2.195, 0.846, 19.25], [5.732, 5.822, 21.288], [5.527, 2.19, 17.55], [3.84, 9.966, 15.977], [0.664, 3.305, 17.466], [0.422, 9.897, 19.637], [3.982, 0.521, 23.234], [2.233, 3.291, 21.475], [0.481, 2.964, 23.287], [9.212, 0.711, 19.243], [5.728, 0.571, 21.276], [3.982, 8.215, 23.292], [0.393, 1.829, 16.169], [2.231, 8.541, 21.477], [7.549, 7.087, 19.187], [5.733, 7.07, 22.874], [5.757, 10.07, 17.686], [3.996, 3.362, 18.16], [5.729, 1.816, 22.864], [5.579, 4.745, 17.629], [0.576, 4.691, 19.572], [0.473, 0.523, 23.234], [5.792, 0.857, 19.211], [7.614, 1.962, 19.044], [2.211, 6.118, 19.149], [6.307, 7.245, 14.694], [2.419, 4.669, 17.575], [4.003, 1.988, 19.618], [7.478, 5.774, 23.252], [9.23, 7.071, 22.873], [3.978, 2.963, 23.294], [3.981, 4.407, 21.768], [2.228, 0.568, 21.281], [9.254, 4.212, 17.791], [3.981, 5.773, 23.243], [3.909, 7.239, 19.309], [2.115, 9.933, 17.841], [6.572, 5.401, 13.424], [0.437, 4.6, 15.889], [2.068, 0.521, 16.087], [0.075, 3.754, 12.593], [8.798, 5.477, 13.278], [9.434, 7.006, 17.204], [2.279, 5.776, 15.608], [5.806, 5.99, 16.114], [5.626, 0.822, 15.672], [0.324, 8.521, 13.833], [9.251, 0.651, 15.441], [7.471, 8.668, 17.713], [2.269, 7.38, 17.223], [0.586, 9.525, 15.772], [5.687, 9.315, 10.701], [9.284, 9.999, 17.596], [4.445, 5.007, 14.802], [7.818, 2.01, 16.309]]}, "run_times": ["melt and quench of 2 cells with the learned potential PET-MAD, 64 runs (163 atoms): 2,088 to 6,359 s each on 4 vCPUs (AMD EPYC, Intel Xeon).", "r²SCAN relaxation, 127 runs (163 atoms): 118 to 863 s each on 16 vCPUs (AMD EPYC, Intel Xeon).", "HSE06 single point, 4 runs (163 atoms): 732 to 803 s each on 16 vCPUs (AMD EPYC, Intel Xeon)."]}